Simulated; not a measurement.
{"formula": "AgZn6In", "space_group": "Pmm2", "property": "electric field gradients and quadrupole couplings", "method": {"name": "r²SCAN", "program": "dft", "known_error": "In our tests on 74 crystals, 83 quadrupole couplings of various elements lay typically 10% from the measured ones, and within 25% four times in five, though small ones can be far off."}, "notes": ["The gradients are for atoms at rest. Vzz is the tensor's principal value of largest size. A coupling is the size of eQVzz/h, for the isotope's tabulated quadrupole moment Q (Stone, IAEA, INDC(NDS)-0833, 2021). A site's number counts its element's sites in the structure's order.", "Spin–orbit coupling is left out, which can move the gradients at and beside In. In our tests it moved some heavy elements' by next to nothing, and Bi's in Bi₂Se₃ by over half.", "At Ag, Zn1, Zn2, Zn3 and Zn4, a coarser mesh of k-points may change the gradient by up to a quarter, or by 0.04 × 10²¹ V/m² where it is small."], "caution": "Some of these results are doubtful; see the notes after them.", "structure": {"cell": {"a": 4.82, "b": 5.548, "c": 4.762}, "sites": [["Ag", "1a", 0, 0, 0], ["Zn", "1b", 0, 0.5, 0.0308], ["Zn", "1c", 0.5, 0, 0.6751], ["Zn", "2g", 0, 0.2435, 0.502], ["Zn", "2h", 0.5, 0.2337, 0.1785], ["In", "1d", 0.5, 0.5, 0.679]], "relaxed_in": "r²SCAN", "starting_structure": "a calculated one from the Alexandria database"}, "values": {"sites": {"Ag": {"Vzz_1e21_V_per_m2": 2.9, "asymmetry": 0.73}, "Zn1": {"Vzz_1e21_V_per_m2": 3.16, "asymmetry": 0.63, "isotope": "67Zn", "quadrupole_coupling_size_MHz": 9.33, "highest_NQR_line_MHz": 2.63}, "Zn2": {"Vzz_1e21_V_per_m2": 1.43, "asymmetry": 0.94, "isotope": "67Zn", "quadrupole_coupling_size_MHz": 4.21, "highest_NQR_line_MHz": 1.12}, "Zn3": {"Vzz_1e21_V_per_m2": 3.23, "asymmetry": 0.79, "isotope": "67Zn", "quadrupole_coupling_size_MHz": 9.52, "highest_NQR_line_MHz": 2.61}, "Zn4": {"Vzz_1e21_V_per_m2": 1.49, "asymmetry": 0.33, "isotope": "67Zn", "quadrupole_coupling_size_MHz": 4.39, "highest_NQR_line_MHz": 1.29}, "In": {"Vzz_1e21_V_per_m2": 6.01, "asymmetry": 0.12, "Vzz_axis": "along a", "isotope": "115In", "quadrupole_coupling_size_MHz": 112, "highest_NQR_line_MHz": 18.7}}}, "ground_state": {"method": "r²SCAN", "program": "dft", "energy_above_hull_meV_per_atom": 83, "magnetic_order": "none"}, "notes_on_the_results": {"notes": ["By Löwdin's projections, In's p orbital along the axis of Vzz holds 1.14 electrons, and the two across it 1.18 each on average. These counts move charge from anions to cations, so they compare only between sites with like neighbours, and to about 0.03 electron. In our tests an imbalance of under 0.2 electron followed the gradient poorly.", "Where the asymmetry is near 1, Vzz's sign and axis say little."]}, "run_times": {"this_property": ["r²SCAN single point with electric field gradients, 2 runs (8 atoms): 16 s (1,440 k-points) and 28 s (3,120 k-points) on 16 vCPUs (AMD EPYC).", "r²SCAN single point (8 atoms, 720 k-points): 88 s on 4 vCPUs (Intel Xeon).", "Together these used 18 vCPU-minutes."]}}